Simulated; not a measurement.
{"formula": "Y2FeCo3", "space_group": "P6_3/mmc", "property": "electric field gradients and quadrupole couplings", "method": {"name": "r²SCAN", "program": "dft", "known_error": "In our tests on 74 crystals, none a known magnet or with a U, 83 quadrupole couplings lay typically 10% from the measured ones, but small ones can be far off, and in four salts with nearly degenerate d orbitals Fe's Mössbauer splittings were mostly 1.6 to 3 times too large."}, "notes": ["The gradients are for atoms at rest. Vzz is the tensor's principal value of largest size. A coupling is the size of eQVzz/h, for the isotope's tabulated quadrupole moment Q (Stone, IAEA, INDC(NDS)-0833, 2021).", "The gradients are those of the magnetic state, whose order, uneven filling of the orbitals or slight distortion can give a site a gradient or an asymmetry that the structure's symmetry forbids. Where it makes a site's atoms differ, the largest is given. An NQR line leaves out the hyperfine field of that order, which would split it.", "The remaining notes are on the crystal's structure and ground state.", "r²SCAN puts the magnetic metals Cr, Fe and Co too low in energy beside many of their compounds, so one that has been made can seem unstable, most of all where that element is among its competing phases.", "r²SCAN can give a metal moments that are too large, or that the real one lacks, and can choose the wrong order."], "caution": "Some of these results are doubtful; see the notes after them.", "values": {"sites": {"Y": {"Vzz_1e21_V_per_m2": 1.64, "asymmetry": 0.0}, "Fe": {"Vzz_1e21_V_per_m2": -3.67, "asymmetry": 0.0}, "Co": {"Vzz_1e21_V_per_m2": 0.76, "asymmetry": 0.96, "Vzz_axis": "at right angles to c", "isotope": "59Co", "quadrupole_coupling_size_MHz": 7.76, "highest_NQR_line_MHz": 1.5}}}, "structure": {"cell": {"a": 5.193, "c": 8.19}, "sites": [["Y", "4f", "1/3", "2/3", 0.0603], ["Fe", "2a", 0, 0, 0], ["Co", "6h", 0.8341, 0.6682, 0.25]], "relaxed_in": "r²SCAN", "starting_structure": "a calculated one from the Alexandria database"}, "ground_state": {"method": "r²SCAN", "program": "dft", "energy_above_hull_meV_per_atom": 83, "magnetic_order": "ferromagnetic"}, "notes_on_the_results": {"notes": ["By Löwdin's projections, Co's d orbitals hold 7.78 electrons, and dxy + dx²−y² − (dxz + dyz)/2 − dz² is −0.06, with z along the axis of Vzz. These counts move charge from anions to cations, so they compare only between sites with like neighbours, and to about 0.03 electron. A positive imbalance makes Vzz more positive, but uneven p orbitals, which aren't counted, often outweigh it.", "At Y and Fe, a coarser mesh of k-points may change the gradient by up to a quarter, or by 0.04 × 10²¹ V/m² where it is small.", "Where the asymmetry is near 1, Vzz's sign and axis say little.", "The remaining notes are on the crystal's structure and ground state.", "Another structure of this formula, one built by analogy with a form of Tb₂FeCo₃, in space group R-3m, lies 21 meV per atom below the crystal."]}, "run_times": {"this_property": ["r²SCAN single point with electric field gradients, 2 runs (12 atoms, spin-polarised): 32 s (600 k-points) and 51 s (1,152 k-points) on 16 vCPUs.", "r²SCAN single point (12 atoms, 600 k-points, spin-polarised): 35 s on 16 vCPUs (AMD EPYC).", "Together these used 31 vCPU-minutes."]}}